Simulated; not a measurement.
{"formula": "CaY2Te2Se2", "space_group": "P2/m", "property": "spin–orbit splittings at the band edges", "method": {"name": "r²SCAN with spin–orbit coupling", "program": "dft", "known_error": "In our tests on 11 semiconductors with no atom heavier than tellurium, r²SCAN's split-off energies were typically 5% under the measured ones (in Carrier and Wei, arXiv:cond-mat/0403409), while its gaps are usually too narrow, and its spin splittings have had only one test against measurement (Sakano et al., arXiv:1205.3005)."}, "notes": ["The bands, and so the gap, were made self-consistent with spin–orbit coupling, with no atom moved.", "The crystal has an inversion, which with time reversal keeps every level twofold, so no band's spins are split.", "Coordinates of k are in the reciprocal axes of the conventional cell.", "The remaining notes are on the crystal's structure and ground state.", "The gap in r²SCAN+rVV10 is typically 20 to 30% too narrow, by our tests.", "With spin–orbit coupling a gap in r²SCAN+rVV10 is usually too narrow, so it needn't be nearer the real one than the gap without."], "structure": {"cell": {"a": 7.185, "b": 4.284, "c": 7.276, "beta": 102.63}, "sites": [["Ca", "1a", 0, 0, 0], ["Y", "1f", 0, 0.5, 0.5], ["Y", "1g", 0.5, 0, 0.5], ["Te", "2n", 0.2821, 0.5, 0.2316], ["Se", "2m", 0.2153, 0, 0.7095]], "relaxed_in": "r²SCAN+rVV10", "starting_structure": "a calculated one, made by putting other elements into a structure from the Materials Project or the Crystallography Open Database and relaxing it with the learned potential PET-OMat"}, "values": {"r²SCAN_gap_without_the_coupling_eV": 1.36, "r²SCAN_gap_with_the_coupling_eV": 1.14, "valence_top_at": "Γ", "conduction_bottom_at": "zone-boundary point k = (0.5, 0.5, −0.5)", "valence_split_off_energy_eV": 0.66, "valence_spin_splitting_meV": 0, "valence_spin_splitting_coefficient_α_eV_Å": 0, "conduction_spin_splitting_meV": 0, "conduction_spin_splitting_coefficient_α_eV_Å": 0}, "ground_state": {"method": "r²SCAN+rVV10", "program": "dft", "energy_above_hull_meV_per_atom": 23, "magnetic_order": "none"}, "notes_on_the_results": {"notes": ["Without the coupling, the valence edge at Γ has three levels within 92 meV. With it, the second pair of levels there lies 69 meV lower than the first, and the third 695 meV lower. That fits one threefold level which the crystal field has split, with a split-off energy of 657 meV, though the levels' orbitals weren't examined.", "Without the coupling, the conduction edge isn't a threefold level that lies clear of the other bands, so it gets no split-off energy."]}, "run_times": {"this_property": ["r²SCAN single point, 2 runs (7 atoms): 8 s (48 k-points) and 15 s (180 k-points) on 4 vCPUs (AMD EPYC).", "r²SCAN single point with band energies, 2 runs (7 atoms, 48 k-points): 14 s (bands at 37 k-points) and 26 s (bands at 111 k-points) on 4 vCPUs (AMD EPYC).", "r²SCAN+SOC single point with band energies (7 atoms, 48 k-points, with a search for the band edges over many further k-points): 10 s on 16 vCPUs (AMD EPYC).", "Together these used 6.9 vCPU-minutes."]}}